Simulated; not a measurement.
{"formula": "Sr2Eu2P2O", "space_group": "I4/mmm", "property": "electric field gradients and quadrupole couplings", "method": {"name": "r²SCAN+rVV10", "program": "dft", "known_error": "In our tests on 74 crystals, none a known magnet or with a U, 83 quadrupole couplings lay typically 10% from the measured ones, but small ones can be far off, and in four salts with nearly degenerate d orbitals Fe's Mössbauer splittings were mostly 1.6 to 3 times too large."}, "notes": ["The gradients are for atoms at rest. Vzz is the tensor's principal value of largest size. A coupling is the size of eQVzz/h, for the isotope's tabulated quadrupole moment Q (Stone, IAEA, INDC(NDS)-0833, 2021).", "Spin–orbit coupling is left out, which can move the gradients at and beside Eu. In our tests it moved some heavy elements' by next to nothing, and Bi's in Bi₂Se₃ by over half.", "We haven't compared a gradient at Eu with measurement, so the known error doesn't cover it.", "The gradients are those of the magnetic state, whose order, uneven filling of the orbitals or slight distortion can give a site a gradient or an asymmetry that the structure's symmetry forbids. Where it makes a site's atoms differ, the largest is given. An NQR line leaves out the hyperfine field of that order, which would split it.", "The remaining notes are on the crystal's structure and ground state.", "r²SCAN can make the volume of a compound of divalent Eu 5% too small."], "caution": "Some of these results are doubtful; see the notes after them.", "values": {"sites": {"Sr": {"Vzz_1e21_V_per_m2": -4.22, "asymmetry": 0.0, "isotope": "87Sr", "quadrupole_coupling_size_MHz": 31.1, "highest_NQR_line_MHz": 5.18}, "Eu": {"Vzz_1e21_V_per_m2": -27.9, "asymmetry": 0.04, "isotope": "151Eu", "quadrupole_coupling_size_MHz": 610, "highest_NQR_line_MHz": 183}, "P": {"Vzz_1e21_V_per_m2": -2.43, "asymmetry": 0.0}, "O": {"Vzz_1e21_V_per_m2": 4.24, "asymmetry": 0.0, "Vzz_axis": "along c", "isotope": "17O", "quadrupole_coupling_size_MHz": 2.62, "highest_NQR_line_MHz": 0.787}}}, "structure": {"cell": {"a": 4.711, "c": 15.777}, "sites": [["Sr", "4e", 0, 0, 0.1745], ["Eu", "4c", 0, 0.5, 0], ["P", "4e", 0, 0, 0.3682], ["O", "2a", 0, 0, 0]], "relaxed_in": "r²SCAN+rVV10", "starting_structure": "a guess, made by putting other elements into another crystal's structure, and relaxing or resizing it with learned potentials"}, "ground_state": {"method": "r²SCAN+rVV10", "program": "dft", "energy_above_hull_meV_per_atom": 0, "magnetic_order": "ferromagnetic", "kind_of_order_is_decided_in_this_method": false}, "notes_on_the_results": {"notes": ["By Löwdin's projections, O's p orbital along the axis of Vzz holds 1.60 electrons, and the two across it 1.65 each on average. These counts move charge from anions to cations, so they compare only between sites with like neighbours, and to about 0.03 electron. In our tests an imbalance of under 0.2 electron followed the gradient poorly.", "At Sr, Eu and P, a coarser mesh of k-points may change the gradient by up to a quarter, or by 0.04 × 10²¹ V/m² where it is small.", "The remaining notes are on the crystal's structure and ground state.", "The magnetic order is undecided, since the lowest states are too close to rank with confidence.", "r²SCAN puts europium's filled 4f states too high, which often closes a gap, and then makes its magnetic order unreliable. In that functional the crystal's electrons nearly fill whole bands, so the real one may well be a semiconductor.", "r²SCAN+rVV10 can choose the wrong magnetic order in a metal."]}, "run_times": {"this_property": ["r²SCAN+rVV10 single point with electric field gradients, 2 runs (7 atoms, spin-polarised): 50 s (1,125 k-points) and 57 s (2,352 k-points) on 16 vCPUs (Intel Xeon).", "r²SCAN+rVV10 single point (7 atoms, 512 k-points, spin-polarised): 30 s on 16 vCPUs (Intel Xeon).", "Together these used 37 vCPU-minutes."]}}